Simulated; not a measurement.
{"formula": "CsCuIBr6", "space_group": "P1", "property": "relaxed structure and formation energy", "method": {"name": "r²SCAN+rVV10", "program": "dft"}, "notes": ["The values with spin–orbit coupling rest on a further run, with no atom moved and the spins started along c. All the others leave it out.", "The hull is built from a list of measured and predicted phases of these elements, in the same method. Most of those were relaxed by a learned potential and then loosely by DFT, which in a few left the potential's cell as it was.", "In our tests the cohesive energies of 22 transition metals missed by 0.4 eV per atom on average, and a compound carries its elements' errors in proportion.", "A label such as Br1 counts that element's sites, in the structure's order.", "The formation energy is relative to bcc Cs, fcc Cu, solid I₂ and solid Br₂.", "Our list of phases has no other structure of this formula, so none was compared.", "Its gap is called direct or indirect in the zone of the magnetic cell, which is twice as large as the crystal's primitive cell and folds its bands.", "Without a U, the gap in r²SCAN+rVV10 of a compound with moments on an open d shell can be several times too narrow.", "r²SCAN+rVV10 can choose the wrong magnetic order, or give one to a crystal that really has none."], "values": {"formation_energy_eV_per_atom": -0.599, "energy_above_hull_meV_per_atom": 62, "cohesive_energy_eV_per_atom": 2.29, "band_gap_eV": 0.81, "gap_is_direct": false, "least_direct_gap_eV": 0.87, "density_g_per_cm3": 4.2, "volume_Å3_per_atom": 35.25, "magnetic_order": "antiferromagnetic", "kind_of_order_is_decided_in_this_method": true, "net_moment_μB_per_formula_unit": 0.0, "formation_energy_with_spin_orbit_eV_per_atom": -0.598, "band_gap_with_spin_orbit_eV": 0.77, "dimensions_of_bonding": 3, "is_polar": true, "nearest_neighbours_Å": {"Cu–Br": 2.31, "I–Br": 2.62, "Cs–Br": 3.59}, "neighbours": {"Cs": "10 Br at 3.59 to 4.35 Å and 1 Cu at 4.20 Å [1 more Br at 4.64 Å]", "Cu": "4 Br at 2.31 to 2.50 Å [CuBr₄, with angles of 96 to 144°]", "I": "4 Br at 2.62 to 2.97 Å [IBr₄ square, uneven bonds, angles 81 to 97°]", "Br1 and Br5": "1 Cu at 2.38 to 2.50 Å, 1 I at 2.76 to 2.97 Å (Cu–Br–I 88 to 90°) and 1 Cs at 3.92 to 4.35 Å", "Br2": "1 Cu at 2.31 Å and 2 Cs at 3.59 Å", "Br3": "1 Cu at 2.37 Å, 1 Br at 3.05 Å (Cu–Br–Br 111°) and 2 Cs at 3.60 and 3.65 Å", "Br4": "1 I at 2.63 Å and 2 Cs at 3.74 and 3.89 Å", "Br6": "1 I at 2.62 Å, 1 Br at 3.05 Å (I–Br–Br 171°) and 2 Cs at 3.66 and 3.81 Å"}, "shortest_distances_of_other_pairs_Å": {"Cs–I": 4.68}, "lowest_mixture_of_other_formulas": [{"formula": "CsIBr4", "space_group": "C2/c", "share_of_atoms": 0.667, "formation_energy_eV_per_atom": -0.78, "structure_is_from": "Alexandria"}, {"formula": "CuBr2", "space_group": "C2/m", "share_of_atoms": 0.333, "formation_energy_eV_per_atom": -0.422, "structure_is_from": "the Materials Project"}], "energy_above_that_mixture_meV_per_atom": 62}, "structure": {"cell": {"a": 6.02, "b": 6.665, "c": 8.553, "alpha": 93.71, "beta": 84.17, "gamma": 69.19}, "sites": [["Cs", "1a", 0, 0, 0], ["Cu", "1a", 0.5094, 0.6808, 0.2894], ["I", "1a", 0.3465, 0.3999, 0.6205], ["Br", "1a", 0.1525, 0.7868, 0.496], ["Br", "1a", 0.4563, 1.0275, 0.2306], ["Br", "1a", 0.5051, 0.5192, 0.035], ["Br", "1a", 0.5448, 0.0243, 0.7273], ["Br", "1a", 0.7677, 0.3794, 0.3985], ["Br", "1a", 0.9453, 0.4892, 0.8107]], "relaxed_in": "r²SCAN+rVV10", "before_relaxation": {"source": "a calculated one from the Alexandria database", "space_group": "P1", "cell": {"a": 6.136, "b": 7.185, "c": 9.333, "alpha": 88.99, "beta": 81.57, "gamma": 68.88}, "sites": [["Cs", "1a", 0, 0, 0], ["Cu", "1a", 0.5127, 0.6653, 0.279], ["I", "1a", 0.3713, 0.3951, 0.621], ["Br", "1a", 0.1966, 0.76, 0.494], ["Br", "1a", 0.45, 0.9995, 0.2213], ["Br", "1a", 0.5454, 0.5332, 0.0393], ["Br", "1a", 0.5652, 0.0372, 0.7277], ["Br", "1a", 0.7566, 0.3657, 0.3814], ["Br", "1a", 0.9824, 0.4918, 0.8172]]}}, "notes_on_the_results": {"notes": ["DFT reaches this structure both by itself and after a learned potential has taken the relaxation's first steps. No distortion of lower symmetry was looked for, except any that an order of spins or orbitals brings, so the crystal may be unstable against one.", "Through its 4 Br, Cu shares an edge with 1 I. Through its 4 Br, I shares an edge with 1 Cu. That count leaves out Cs."], "on_the_method": {"known_error": "On compounds with a large volume per atom in our tests, it missed measured formation enthalpies by 0.06 eV per atom and volumes by 1.7% on average. Its competing phases and elements may have used any of our builds. Put on one zero, their energies agreed within 0.13 meV per atom in nine of ten, but about one magnetic run in fifty ended in another state."}}, "run_times": {"relaxation_and_ground_state": ["The learned potential PET-MAD, first guess at the structure, which DFT may not use (9 atoms): 10 s on 4 vCPUs (AMD EPYC).", "r²SCAN+rVV10 single point, 18 runs (spin-polarised): from 11 s (9 atoms, 40 k-points) to 37 s (18 atoms, 48 k-points, light settings) on 16 vCPUs, summing to 6.0 min.", "r²SCAN+rVV10 single point, 2 runs (9 atoms): 15 s (60 k-points, light settings) and 28 s (24 k-points, spin-polarised) on 4 vCPUs (Intel Xeon).", "r²SCAN+rVV10 relaxation, 5 runs (spin-polarised): from 11 s (9 atoms, 40 k-points, 2 steps) to 1.9 min (18 atoms, 60 k-points, 2 steps) on 16 vCPUs, summing to 3.6 min.", "r²SCAN+rVV10 single point with band energies, 4 runs (18 atoms, spin-polarised): from 36 s (24 k-points, bands at 15 k-points) to 4.8 min (60 k-points, bands at 83 k-points) on 16 vCPUs (Intel Xeon), summing to 8.8 min.", "r²SCAN+rVV10+SOC single point with band energies (18 atoms, 24 k-points, bands at 15 k-points): 68 s on 16 vCPUs (Intel Xeon).", "Together these used 5.3 vCPU-hours."]}}